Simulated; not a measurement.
{"formula": "Rb3AcTh2Te6", "space_group": "C2/m", "property": "plasma frequency and Fermi velocity", "method": {"name": "r²SCAN+rVV10", "program": "The DFT code and BoltzTraP2 26.3.1", "known_error": "In our tests on 28 metals, its plasma frequencies missed the measured ones by 13% in the median and were mostly too high, most of all in the magnets Fe and FeSn, at 1.7 and 2.6 times the measured."}, "notes": ["BoltzTraP2 interpolated the bands from 355 irreducible k-points. The sums over the Fermi surface are at 300 K, without spin–orbit coupling. The plasma frequency is Drude's, unscreened. All electrons are taken to have one mean free path λ, which isn't calculated. Correlations that make electrons heavier are left out."], "values": {"plasma_frequency_eV": 2.03, "rms_fermi_velocity_1e5_m_per_s": 3.26, "resistivity_times_mean_free_path_1e-16_ohm_m2": 39.9, "lowest_plasma_frequency_eV": 1.07, "highest_plasma_frequency_eV": 2.4, "resistivity_times_mean_free_path_along_best_axis_1e-16_ohm_m2": 28.5, "resistivity_times_mean_free_path_along_worst_axis_1e-16_ohm_m2": 140}, "structure": {"cell": {"a": 7.96, "b": 13.794, "c": 8.981, "beta": 107.22}, "sites": [["Rb", "2a", 0, 0, 0], ["Rb", "4g", 0, 0.3386, 0], ["Ac", "2d", 0, 0.5, 0.5], ["Th", "4h", 0, 0.1676, 0.5], ["Te", "4i", 0.2225, 0, 0.7132], ["Te", "8j", 0.2465, 0.3261, 0.7161]], "relaxed_in": "r²SCAN+rVV10", "starting_structure": "a calculated one from the Alexandria database"}, "ground_state": {"method": "r²SCAN+rVV10", "program": "dft", "energy_above_hull_meV_per_atom": 44, "magnetic_order": "none"}, "notes_on_the_results": {"notes": ["The plasma frequency is 2.40 eV along b, 2.34 at 2° from a and 1.07 at 2° from the normal to the ab plane, with a root mean square of 2.03. On their own k-mesh, these sums have 0.58 states per eV and atom at the Fermi level.", "The resistivity times λ is 28.5 × 10⁻¹⁶ Ω m² along b, 30.4 at 2° from a and 140 at 2° from the normal to the ab plane, with a harmonic mean of 39.9."]}, "run_times": {"this_property": ["r²SCAN+rVV10 single point with band energies, 5 runs (12 atoms, 100 k-points): from 31 s (bands at 53 k-points) to 97 s (bands at 355 k-points) on 16 vCPUs (Intel Xeon), summing to 6.7 min.", "BoltzTraP2, band interpolation and Boltzmann transport, 3 runs (12 atoms, 5 bands): from 2 s (53 irreducible k-points) to 2 s (355 irreducible k-points) on 4 vCPUs (Intel Xeon), summing to 6 s.", "Together these used 1.8 vCPU-hours."]}}